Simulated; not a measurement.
{"material": "amorphous Al₀.₆Zr₀.₄O₁.₇ on InAlAs₂", "family": "amorphous insulators on silicon, germanium and other cubic channels", "design": {"channel": "InAlAs2", "host": "Al", "guest": "Zr", "share": 0.4, "nitrogen": 0}, "what": "one periodic stack of amorphous Al₀.₆Zr₀.₄O₁.₇ and InAlAs₂(001), with two interfaces", "formula": "Al58In24Zr23As40O109", "method": "A stack is periodic, with two abrupt interfaces on InAlAs₂(001), and has no native oxide, interlayer, hydrogen or fixed charge. Both of the channel's faces end in Al and In. The insulator has just enough extra anions to take the electrons of the faces' cut bonds. The channel is an unstrained, ordered cell of eight atoms, and not a random alloy. The insulator was melted and quenched between the faces by the learned potential PET-MAD, with every mass set to 25 u, under restraints that keep the channel whole, its back bonds free of anions, the anions apart and the film unpolarised. Then r²SCAN relaxed it for up to about eight steps at one k-point, with the channel's inner planes held, and lined up the two sides by the potentials at their atoms. The insulator's edges are medians over 6 cells of the glass alone, which PET-MAD quenched and r²SCAN relaxed. They are from PBE0 with 1/ε∞ of exact exchange, in one snapshot of PET-MAD's zero-point and 300 K vibrations. The channel's edges are HSE06's at r²SCAN's lattice, with the valence edge raised as spin–orbit coupling raises r²SCAN's. The code is our DFT code, but for the channel's lattice and spin–orbit shift and the glass's ε∞, which are VASP's.", "check_against_measurements": {"summary": "This method failed its check, against internal photoemission from one group on 12 channels and photoemission from seven groups on silicon. Between channels, a change in the insulator's conduction edge over the channel's valence edge was 0.68 eV off (root mean square), where 0.5 was allowed and predicting no change gives 0.70. A change of insulator was 0.69 eV off for electrons, against 0.64, and 0.87 for holes, against 0.92. Without silica, both were about twice as far off as predicting no change. Against internal photoemission, the conduction edges of insulators other than silica lay 0.5 eV too low on silicon, on average, and 0.5 eV too high on germanium. Barriers for holes were 0.7 eV too high on average, and Al₂O₃'s and HfO₂'s on silicon 0.9 to 2.3 eV too high. Nine of the alloy channels weren't compared, SiGe among them. The channel's gap, which the barrier for electrons subtracts, is unchecked, as are the density, the permittivity and the bonds.", "properties": {}}, "caveats": ["The potential feels no long-range field, and it sets where the ions near the interface end up, and so the interface's dipole. Melting eight pairs again in r²SCAN moved their mean barriers by up to 0.7 eV, and the standard errors leave that out.", "A stack has a gap if r²SCAN gives it over 0.3 eV at its one k-point. The others are averaged in, and the mean is unsound if they are the majority.", "By our own rule, a cell is partly crystallised if its cations' strongest Bragg peak is over half a perfect crystal's. Glassy ones have 0.15 to 0.4 of it, and some lie between.", "The hybrid's gaps of these glasses can miss those of real films by about 2 eV either way. Silica's is 9.9 eV against a measured 8.9 (Afanas'ev and Stesmans, 2000)."], "against_photoemission": "This very pair wasn't compared. In the check's Al₂O₃ on InAlAs₂, the insulator's conduction edge over the channel's valence edge is 0.50 eV below one group's measured value, and the barrier for holes is 1.56 eV above what follows from that group's gap of the insulator. This design may miss by another amount.", "this_stack": {"electron_barrier_ev": 1.999, "hole_barrier_ev": 3.277, "r2scan_gap_at_one_k_point_ev": 1.94}, "mean_of_all_stacks": {"electron_barrier_ev": 1.869, "hole_barrier_ev": 3.407, "percent_with_a_gap": 100.0}, "partly_crystallised": false, "strongest_bragg_peak_of_the_cations": 0.151, "mean_atom_of_the_channel_faces": {"bonds_to_insulator_anions": 2.188, "bonds_to_insulator_cations": 0.375, "bonds_along_the_face": 0.0, "share_with_under_four_bonds": 0.0}, "largest_force_left_ev_angstrom": 0.078, "quench_ps": 13.8, "structure_from_learned_potential": {"lattice_angstrom": [[11.771, 0.0, 0.0], [0.0, 11.771, 0.0], [0.0, 0.0, 31.913]], "sites_fractional": [["Al", 0.9751, 0.008, 0.4638], ["In", 0.2685, 0.259, 0.4573], ["Al", 0.9972, 0.504, 0.4596], ["In", 0.22, 0.7257, 0.4449], ["Al", 0.5149, 0.0143, 0.4881], ["In", 0.7744, 0.2887, 0.4578], ["Al", 0.4867, 0.513, 0.4777], ["In", 0.7699, 0.7808, 0.4534], ["As", 0.1147, 0.3754, 0.4152], ["As", 0.3975, 0.118, 0.4181], ["As", 0.0979, 0.8852, 0.4148], ["As", 0.39, 0.6156, 0.4132], ["As", 0.6027, 0.3851, 0.4191], ["As", 0.8815, 0.1354, 0.4131], ["As", 0.6064, 0.8904, 0.4184], ["As", 0.8856, 0.628, 0.4128], ["Al", 0.003, 0.252, 0.3682], ["In", 0.2531, 0.0054, 0.371], ["Al", 0.9987, 0.7521, 0.3674], ["In", 0.2497, 0.4974, 0.3677], ["Al", 0.5004, 0.2497, 0.3709], ["In", 0.7457, 0.9999, 0.3696], ["Al", 0.5032, 0.7543, 0.3708], ["In", 0.7439, 0.4984, 0.3696], ["As", 0.1142, 0.125, 0.3227], ["As", 0.3858, 0.375, 0.3227], ["As", 0.1142, 0.625, 0.3227], ["As", 0.3858, 0.875, 0.3227], ["As", 0.6142, 0.125, 0.3227], ["As", 0.8858, 0.375, 0.3227], ["As", 0.6142, 0.625, 0.3227], ["As", 0.8858, 0.875, 0.3227], ["Al", 0.0, 0.0, 0.2766], ["In", 0.25, 0.25, 0.2766], ["Al", 0.0, 0.5, 0.2766], ["In", 0.25, 0.75, 0.2766], ["Al", 0.5, 0.0, 0.2766], ["In", 0.75, 0.25, 0.2766], ["Al", 0.5, 0.5, 0.2766], ["In", 0.75, 0.75, 0.2766], ["As", 0.1142, 0.375, 0.2305], ["As", 0.3858, 0.125, 0.2305], ["As", 0.1142, 0.875, 0.2305], ["As", 0.3858, 0.625, 0.2305], ["As", 0.6142, 0.375, 0.2305], ["As", 0.8858, 0.125, 0.2305], ["As", 0.6142, 0.875, 0.2305], ["As", 0.8858, 0.625, 0.2305], ["Al", 0.0, 0.25, 0.1844], ["In", 0.25, 0.0, 0.1844], ["Al", 0.0, 0.75, 0.1844], ["In", 0.25, 0.5, 0.1844], ["Al", 0.5, 0.25, 0.1844], ["In", 0.75, 0.0, 0.1844], ["Al", 0.5, 0.75, 0.1844], ["In", 0.75, 0.5, 0.1844], ["As", 0.1142, 0.125, 0.1383], ["As", 0.3858, 0.375, 0.1383], ["As", 0.1142, 0.625, 0.1383], ["As", 0.3858, 0.875, 0.1383], ["As", 0.6142, 0.125, 0.1383], ["As", 0.8858, 0.375, 0.1383], ["As", 0.6142, 0.625, 0.1383], ["As", 0.8858, 0.875, 0.1383], ["Al", 0.9981, 0.9992, 0.093], ["In", 0.2498, 0.256, 0.0906], ["Al", 0.0033, 0.4975, 0.0913], ["In", 0.2581, 0.7423, 0.0911], ["Al", 0.5049, 0.9948, 0.0928], ["In", 0.7591, 0.2402, 0.0919], ["Al", 0.4983, 0.4965, 0.094], ["In", 0.7563, 0.7484, 0.0903], ["As", 0.1099, 0.373, 0.0416], ["As", 0.3964, 0.1255, 0.0474], ["As", 0.1097, 0.8681, 0.0503], ["As", 0.3838, 0.6045, 0.0451], ["As", 0.6128, 0.3679, 0.0511], ["As", 0.8872, 0.113, 0.0425], ["As", 0.6176, 0.8738, 0.045], ["As", 0.9022, 0.6287, 0.0441], ["Al", 0.0123, 0.2291, 0.9957], ["In", 0.2271, 0.0203, 0.0145], ["Al", 0.0241, 0.7501, 0.9924], ["In", 0.2193, 0.5219, 0.9935], ["Al", 0.5324, 0.2283, 0.0015], ["In", 0.7388, 0.999, 0.9917], ["Al", 0.5272, 0.7132, 0.0057], ["In", 0.7511, 0.4992, 0.0119], ["O", 0.7387, 0.2836, 0.5273], ["Al", 0.0384, 0.0965, 0.8525], ["O", 0.2754, 0.3528, 0.8282], ["O", 0.6553, 0.504, 0.7467], ["Al", 0.8959, 0.7369, 0.8338], ["O", 0.9454, 0.5312, 0.738], ["Al", 0.2969, 0.3752, 0.5412], ["O", 0.4112, 0.1168, 0.8438], ["O", 0.4099, 0.0555, 0.5821], ["Zr", 0.4767, 0.1448, 0.8973], ["O", 0.1396, 0.6921, 0.5739], ["O", 0.421, 0.3466, 0.8805], ["Zr", 0.9958, 0.3749, 0.7299], ["Zr", 0.5429, 0.3028, 0.5309], ["O", 0.5195, 0.3008, 0.8031], ["O", 0.5828, 0.0568, 0.6337], ["O", 0.7183, 0.8867, 0.9344], ["O", 0.2135, 0.2609, 0.5218], ["Al", 0.4447, 0.018, 0.7252], ["Zr", 0.7322, 0.3236, 0.8358], ["O", 0.0768, 0.2146, 0.8836], ["Al", 0.008, 0.8276, 0.7485], ["Al", 0.4258, 0.3968, 0.933], ["Al", 0.5042, 0.8052, 0.695], ["Al", 0.4253, 0.7664, 0.5101], ["Al", 0.8057, 0.9277, 0.7225], ["Zr", 0.4752, 0.5714, 0.7497], ["Al", 0.1932, 0.3229, 0.664], ["O", 0.8314, 0.3773, 0.6969], ["O", 0.406, 0.3342, 0.5771], ["O", 0.7217, 0.4322, 0.9492], ["Zr", 0.7531, 0.0106, 0.8207], ["Al", 0.6042, 0.2205, 0.764], ["Zr", 0.9603, 0.2222, 0.6137], ["O", 0.3952, 0.595, 0.6066], ["O", 0.8484, 0.309, 0.8806], ["Al", 0.1728, 0.0822, 0.928], ["Zr", 0.7817, 0.9051, 0.5421], ["O", 0.4506, 0.7752, 0.8812], ["O", 0.8047, 0.0929, 0.5794], ["Al", 0.6043, 0.6076, 0.8467], ["O", 0.7671, 0.0685, 0.705], ["O", 0.4216, 0.9007, 0.4884], ["O", 0.0435, 0.3199, 0.6539], ["O", 0.8997, 0.4124, 0.4845], ["O", 0.3238, 0.9782, 0.7579], ["O", 0.4664, 0.5522, 0.833], ["O", 0.0937, 0.5988, 0.4827], ["Zr", 0.3321, 0.6932, 0.839], ["O", 0.8627, 0.9248, 0.483], ["Al", 0.7378, 0.2289, 0.5843], ["O", 0.0838, 0.998, 0.8928], ["Al", 0.662, 0.606, 0.5302], ["O", 0.5543, 0.9291, 0.7161], ["Al", 0.4088, 0.1848, 0.7971], ["O", 0.3872, 0.0687, 0.6786], ["O", 0.0924, 0.4104, 0.7879], ["O", 0.7823, 0.6948, 0.7967], ["O", 0.6234, 0.6146, 0.5857], ["O", 0.9492, 0.9667, 0.7384], ["O", 0.4794, 0.9833, 0.9188], ["O", 0.5975, 0.4651, 0.5134], ["O", 0.7864, 0.8514, 0.8566], ["O", 0.2761, 0.2059, 0.7727], ["O", 0.2187, 0.4956, 0.552], ["O", 0.518, 0.1641, 0.499], ["Al", 0.8872, 0.757, 0.6693], ["O", 0.0768, 0.4272, 0.8808], ["O", 0.1216, 0.0422, 0.8115], ["Zr", 0.8814, 0.9166, 0.9123], ["Al", 0.2341, 0.3609, 0.7711], ["O", 0.2018, 0.9387, 0.6473], ["Al", 0.4201, 0.4079, 0.8257], ["O", 0.4344, 0.7774, 0.9715], ["O", 0.643, 0.2297, 0.889], ["O", 0.2755, 0.4178, 0.9398], ["O", 0.711, 0.1739, 0.7989], ["O", 0.9449, 0.8469, 0.9632], ["Al", 0.2081, 0.0721, 0.7671], ["O", 0.3514, 0.8136, 0.7034], ["O", 0.9371, 0.2061, 0.7241], ["O", 0.1955, 0.6758, 0.663], ["O", 0.3904, 0.3981, 0.4961], ["O", 0.0565, 0.0939, 0.4942], ["Al", 0.0849, 0.1859, 0.5344], ["O", 0.2886, 0.7037, 0.5055], ["O", 0.9418, 0.2989, 0.9537], ["Zr", 0.7485, 0.0212, 0.6394], ["Zr", 0.4477, 0.448, 0.6429], ["O", 0.1163, 0.1377, 0.9754], ["Al", 0.2414, 0.0695, 0.6701], ["O", 0.2463, 0.8268, 0.8107], ["O", 0.8453, 0.6338, 0.6431], ["O", 0.2025, 0.5901, 0.8381], ["O", 0.4615, 0.7893, 0.563], ["O", 0.1239, 0.656, 0.9754], ["O", 0.4959, 0.125, 0.7583], ["O", 0.6589, 0.2748, 0.7188], ["Zr", 0.2243, 0.5921, 0.6136], ["O", 0.4675, 0.2658, 0.9548], ["O", 0.4939, 0.5196, 0.9381], ["O", 0.7312, 0.9054, 0.7705], ["O", 0.1509, 0.8241, 0.732], ["O", 0.0734, 0.1116, 0.5835], ["O", 0.6996, 0.893, 0.5971], ["O", 0.1467, 0.0823, 0.7153], ["O", 0.248, 0.1971, 0.6424], ["O", 0.635, 0.4619, 0.6532], ["Zr", 0.0447, 0.941, 0.6112], ["Al", 0.997, 0.0782, 0.7074], ["Al", 0.5036, 0.6939, 0.6018], ["O", 0.8263, 0.3574, 0.5955], ["O", 0.9454, 0.5861, 0.828], ["Zr", 0.7589, 0.2439, 0.9358], ["O", 0.6559, 0.1649, 0.9808], ["O", 0.9317, 0.8912, 0.5711], ["O", 0.2845, 0.1705, 0.9093], ["O", 0.97, 0.0608, 0.6521], ["Al", 0.633, 0.558, 0.9383], ["O", 0.0146, 0.822, 0.6532], ["O", 0.5881, 0.7455, 0.8229], ["Zr", 0.8228, 0.5346, 0.779], ["O", 0.9777, 0.79, 0.8794], ["O", 0.52, 0.7953, 0.6406], ["Zr", 0.3603, 0.8566, 0.9274], ["O", 0.9815, 0.2893, 0.5516], ["O", 0.3693, 0.4403, 0.7694], ["O", 0.454, 0.3015, 0.6677], ["O", 0.6541, 0.6532, 0.8958], ["O", 0.3699, 0.6945, 0.7742], ["Al", 0.0767, 0.5095, 0.8319], ["O", 0.7942, 0.5266, 0.5487], ["O", 0.6138, 0.973, 0.5292], ["O", 0.0019, 0.8104, 0.8028], ["O", 0.524, 0.6519, 0.4991], ["O", 0.5919, 0.2471, 0.5892], ["O", 0.1725, 0.3518, 0.7183], ["Zr", 0.5296, 0.9387, 0.5862], ["O", 0.5789, 0.7174, 0.7339], ["Al", 0.207, 0.8128, 0.6797], ["O", 0.833, 0.0844, 0.9365], ["Al", 0.1759, 0.6241, 0.5276], ["Al", 0.7959, 0.2205, 0.6996], ["O", 0.8918, 0.7624, 0.7246], ["O", 0.234, 0.7873, 0.8884], ["O", 0.6894, 0.4871, 0.834], ["Al", 0.688, 0.4183, 0.7029], ["O", 0.7913, 0.2007, 0.6434], ["O", 0.44, 0.5514, 0.6921], ["Zr", 0.6147, 0.8438, 0.8845], ["Zr", 0.1176, 0.8602, 0.851], ["Al", 0.6626, 0.7709, 0.776], ["O", 0.6434, 0.6343, 0.9866], ["O", 0.264, 0.4358, 0.6405], ["Zr", 0.7593, 0.5239, 0.6128], ["Al", 0.8582, 0.3858, 0.5382], ["O", 0.8967, 0.0556, 0.8502], ["O", 0.2481, 0.9696, 0.9519], ["O", 0.6195, 0.9978, 0.855], ["Zr", 0.4446, 0.1723, 0.6258], ["O", 0.847, 0.3666, 0.7915], ["Zr", 0.2322, 0.325, 0.8872], ["Al", 0.9835, 0.3257, 0.9009], ["O", 0.7881, 0.8733, 0.6711], ["O", 0.7348, 0.743, 0.5184], ["Al", 0.2928, 0.8229, 0.7567]]}, "structure_after_r2scan": {"lattice_angstrom": [[11.771, 0.0, 0.0], [0.0, 11.771, 0.0], [0.0, 0.0, 31.913]], "sites_fractional": [["Al", 0.9764, 0.0063, 0.4632], ["In", 0.2675, 0.2573, 0.4565], ["Al", 0.9984, 0.5023, 0.4596], ["In", 0.2216, 0.7248, 0.4458], ["Al", 0.5185, 0.0091, 0.4872], ["In", 0.7739, 0.2867, 0.4577], ["Al", 0.4903, 0.509, 0.4772], ["In", 0.7715, 0.7785, 0.4532], ["As", 0.1147, 0.3735, 0.4151], ["As", 0.3976, 0.1176, 0.4182], ["As", 0.1, 0.8831, 0.4152], ["As", 0.3904, 0.6159, 0.4138], ["As", 0.6042, 0.3836, 0.4189], ["As", 0.8809, 0.1343, 0.4134], ["As", 0.6081, 0.8887, 0.419], ["As", 0.8869, 0.6271, 0.413], ["Al", 0.002, 0.2509, 0.3681], ["In", 0.2532, 0.0049, 0.371], ["Al", 0.9995, 0.752, 0.3674], ["In", 0.25, 0.4974, 0.3679], ["Al", 0.4993, 0.2493, 0.3705], ["In", 0.7457, 0.9994, 0.3695], ["Al", 0.5029, 0.754, 0.3708], ["In", 0.7445, 0.4981, 0.3696], ["As", 0.1142, 0.125, 0.3227], ["As", 0.3858, 0.375, 0.3227], ["As", 0.1142, 0.625, 0.3227], ["As", 0.3858, 0.875, 0.3227], ["As", 0.6142, 0.125, 0.3227], ["As", 0.8858, 0.375, 0.3227], ["As", 0.6142, 0.625, 0.3227], ["As", 0.8858, 0.875, 0.3227], ["Al", 0.0, 0.0, 0.2766], ["In", 0.25, 0.25, 0.2766], ["Al", 0.0, 0.5, 0.2766], ["In", 0.25, 0.75, 0.2766], ["Al", 0.5, 0.0, 0.2766], ["In", 0.75, 0.25, 0.2766], ["Al", 0.5, 0.5, 0.2766], ["In", 0.75, 0.75, 0.2766], ["As", 0.1142, 0.375, 0.2305], ["As", 0.3858, 0.125, 0.2305], ["As", 0.1142, 0.875, 0.2305], ["As", 0.3858, 0.625, 0.2305], ["As", 0.6142, 0.375, 0.2305], ["As", 0.8858, 0.125, 0.2305], ["As", 0.6142, 0.875, 0.2305], ["As", 0.8858, 0.625, 0.2305], ["Al", 0.0, 0.25, 0.1844], ["In", 0.25, 0.0, 0.1844], ["Al", 0.0, 0.75, 0.1844], ["In", 0.25, 0.5, 0.1844], ["Al", 0.5, 0.25, 0.1844], ["In", 0.75, 0.0, 0.1844], ["Al", 0.5, 0.75, 0.1844], ["In", 0.75, 0.5, 0.1844], ["As", 0.1142, 0.125, 0.1383], ["As", 0.3858, 0.375, 0.1383], ["As", 0.1142, 0.625, 0.1383], ["As", 0.3858, 0.875, 0.1383], ["As", 0.6142, 0.125, 0.1383], ["As", 0.8858, 0.375, 0.1383], ["As", 0.6142, 0.625, 0.1383], ["As", 0.8858, 0.875, 0.1383], ["Al", 0.997, 0.0001, 0.0926], ["In", 0.2487, 0.2565, 0.091], ["Al", 0.0026, 0.4981, 0.091], ["In", 0.2574, 0.7432, 0.0915], ["Al", 0.5044, 0.9951, 0.0926], ["In", 0.7583, 0.2406, 0.0923], ["Al", 0.4974, 0.4972, 0.0937], ["In", 0.756, 0.7484, 0.0906], ["As", 0.1088, 0.3728, 0.041], ["As", 0.3952, 0.1269, 0.0475], ["As", 0.1083, 0.8674, 0.0501], ["As", 0.3824, 0.6063, 0.0445], ["As", 0.612, 0.3674, 0.051], ["As", 0.8841, 0.1134, 0.0419], ["As", 0.6169, 0.8725, 0.0446], ["As", 0.9022, 0.6305, 0.0434], ["Al", 0.0103, 0.2283, 0.9953], ["In", 0.227, 0.02, 0.0148], ["Al", 0.024, 0.7523, 0.9917], ["In", 0.2174, 0.5242, 0.9936], ["Al", 0.5299, 0.2301, 0.0015], ["In", 0.7374, 0.9976, 0.9911], ["Al", 0.5277, 0.713, 0.005], ["In", 0.7511, 0.4987, 0.0121], ["O", 0.7408, 0.281, 0.5275], ["Al", 0.0348, 0.0941, 0.8521], ["O", 0.2694, 0.351, 0.8284], ["O", 0.6527, 0.4992, 0.7467], ["Al", 0.8948, 0.7337, 0.8333], ["O", 0.9367, 0.5289, 0.7386], ["Al", 0.3001, 0.371, 0.5409], ["O", 0.4104, 0.1153, 0.8442], ["O", 0.4111, 0.0513, 0.5815], ["Zr", 0.4682, 0.1497, 0.8986], ["O", 0.1413, 0.6857, 0.5746], ["O", 0.4155, 0.3449, 0.8806], ["Zr", 0.9936, 0.3757, 0.7291], ["Zr", 0.5451, 0.2983, 0.5303], ["O", 0.5164, 0.298, 0.8031], ["O", 0.5842, 0.0543, 0.6333], ["O", 0.7159, 0.8853, 0.9324], ["O", 0.215, 0.2582, 0.5214], ["Al", 0.4424, 0.0141, 0.7251], ["Zr", 0.7239, 0.3164, 0.8363], ["O", 0.0702, 0.2154, 0.8814], ["Al", 0.0079, 0.8271, 0.7491], ["Al", 0.4207, 0.3988, 0.9326], ["Al", 0.498, 0.8019, 0.6945], ["Al", 0.4278, 0.7623, 0.5101], ["Al", 0.8112, 0.92, 0.7208], ["Zr", 0.4739, 0.5671, 0.7499], ["Al", 0.193, 0.3199, 0.6641], ["O", 0.8302, 0.3742, 0.6966], ["O", 0.4081, 0.3285, 0.5767], ["O", 0.7192, 0.4288, 0.9494], ["Zr", 0.7526, 0.0036, 0.8182], ["Al", 0.6012, 0.2167, 0.7638], ["Zr", 0.961, 0.2218, 0.6134], ["O", 0.3994, 0.5903, 0.6068], ["O", 0.8417, 0.3053, 0.8805], ["Al", 0.1701, 0.0782, 0.9288], ["Zr", 0.7841, 0.8975, 0.542], ["O", 0.451, 0.7769, 0.8793], ["O", 0.8083, 0.0926, 0.5797], ["Al", 0.5986, 0.6005, 0.8472], ["O", 0.7713, 0.0633, 0.7041], ["O", 0.4232, 0.8969, 0.4887], ["O", 0.0433, 0.3207, 0.6533], ["O", 0.8997, 0.4105, 0.4843], ["O", 0.3217, 0.9746, 0.7576], ["O", 0.4609, 0.5484, 0.8331], ["O", 0.0957, 0.5962, 0.4829], ["Zr", 0.3288, 0.6929, 0.8382], ["O", 0.8661, 0.9213, 0.4836], ["Al", 0.7391, 0.2271, 0.5843], ["O", 0.0827, 0.998, 0.8926], ["Al", 0.6641, 0.6016, 0.5303], ["O", 0.5509, 0.9243, 0.7162], ["Al", 0.4063, 0.1811, 0.7973], ["O", 0.3877, 0.0661, 0.6784], ["O", 0.0889, 0.4104, 0.7872], ["O", 0.7844, 0.6917, 0.7943], ["O", 0.6273, 0.6128, 0.5859], ["O", 0.9507, 0.9666, 0.7392], ["O", 0.4742, 0.9897, 0.9191], ["O", 0.6003, 0.4615, 0.5137], ["O", 0.7875, 0.844, 0.855], ["O", 0.2733, 0.2029, 0.773], ["O", 0.2225, 0.4912, 0.5519], ["O", 0.5247, 0.1589, 0.4987], ["Al", 0.8975, 0.7554, 0.6677], ["O", 0.0715, 0.4264, 0.8804], ["O", 0.1189, 0.0394, 0.8111], ["Zr", 0.8792, 0.9149, 0.9115], ["Al", 0.2306, 0.3582, 0.7712], ["O", 0.2036, 0.9377, 0.6457], ["Al", 0.4144, 0.405, 0.8258], ["O", 0.4388, 0.7778, 0.9697], ["O", 0.6373, 0.2256, 0.8895], ["O", 0.2707, 0.419, 0.9392], ["O", 0.7068, 0.168, 0.7987], ["O", 0.9425, 0.8487, 0.9628], ["Al", 0.2066, 0.0686, 0.7672], ["O", 0.3458, 0.8102, 0.7017], ["O", 0.9376, 0.2052, 0.7245], ["O", 0.1969, 0.6658, 0.6641], ["O", 0.3943, 0.3933, 0.4958], ["O", 0.0579, 0.0931, 0.4933], ["Al", 0.0862, 0.1845, 0.5335], ["O", 0.2902, 0.7014, 0.5065], ["O", 0.939, 0.2964, 0.9529], ["Zr", 0.7504, 0.0201, 0.6386], ["Zr", 0.4502, 0.4424, 0.6423], ["O", 0.1141, 0.136, 0.9756], ["Al", 0.2422, 0.0662, 0.6701], ["O", 0.2408, 0.8226, 0.8089], ["O", 0.8533, 0.6318, 0.6422], ["O", 0.1992, 0.5892, 0.8378], ["O", 0.4648, 0.7849, 0.563], ["O", 0.1259, 0.6603, 0.9745], ["O", 0.4919, 0.1229, 0.7577], ["O", 0.6595, 0.2704, 0.7189], ["Zr", 0.227, 0.5871, 0.614], ["O", 0.4622, 0.2691, 0.9554], ["O", 0.4921, 0.5205, 0.9355], ["O", 0.7315, 0.8988, 0.768], ["O", 0.1476, 0.8204, 0.7313], ["O", 0.0732, 0.1092, 0.5825], ["O", 0.7004, 0.8916, 0.5966], ["O", 0.1474, 0.0794, 0.7151], ["O", 0.2464, 0.1939, 0.6426], ["O", 0.6372, 0.4593, 0.6528], ["Zr", 0.0484, 0.9451, 0.6107], ["Al", 0.9977, 0.0774, 0.7077], ["Al", 0.5065, 0.6904, 0.6021], ["O", 0.8287, 0.3545, 0.5955], ["O", 0.9417, 0.5826, 0.8288], ["Zr", 0.7561, 0.241, 0.9362], ["O", 0.6514, 0.1636, 0.9804], ["O", 0.9313, 0.8857, 0.5743], ["O", 0.2774, 0.1702, 0.9093], ["O", 0.9743, 0.0608, 0.6523], ["Al", 0.6321, 0.555, 0.9382], ["O", 0.0304, 0.8182, 0.6546], ["O", 0.589, 0.7344, 0.821], ["Zr", 0.8178, 0.5276, 0.7814], ["O", 0.9778, 0.7881, 0.8791], ["O", 0.521, 0.7926, 0.6404], ["Zr", 0.3621, 0.8585, 0.9268], ["O", 0.9842, 0.2881, 0.5515], ["O", 0.3656, 0.4371, 0.7696], ["O", 0.4575, 0.2961, 0.6672], ["O", 0.6537, 0.649, 0.8952], ["O", 0.3688, 0.6929, 0.7736], ["Al", 0.0738, 0.5081, 0.8319], ["O", 0.7963, 0.5234, 0.5491], ["O", 0.6165, 0.9668, 0.5285], ["O", 0.0007, 0.8065, 0.8026], ["O", 0.5267, 0.6478, 0.4992], ["O", 0.5936, 0.2441, 0.589], ["O", 0.1712, 0.3498, 0.7182], ["Zr", 0.5314, 0.9347, 0.5856], ["O", 0.5759, 0.7123, 0.7325], ["Al", 0.1898, 0.8075, 0.6772], ["O", 0.8309, 0.0818, 0.9359], ["Al", 0.1783, 0.6195, 0.5279], ["Al", 0.7966, 0.217, 0.6999], ["O", 0.8933, 0.7662, 0.7229], ["O", 0.2356, 0.7894, 0.8872], ["O", 0.684, 0.4818, 0.8341], ["Al", 0.687, 0.4145, 0.7029], ["O", 0.7932, 0.199, 0.6436], ["O", 0.4415, 0.5419, 0.6924], ["Zr", 0.6172, 0.8356, 0.8824], ["Zr", 0.116, 0.8586, 0.8509], ["Al", 0.662, 0.7645, 0.7742], ["O", 0.6424, 0.6316, 0.9862], ["O", 0.2673, 0.4299, 0.6402], ["Zr", 0.763, 0.5219, 0.613], ["Al", 0.8601, 0.3834, 0.5381], ["O", 0.8944, 0.0484, 0.8498], ["O", 0.2458, 0.9662, 0.9524], ["O", 0.6178, 0.9834, 0.8504], ["Zr", 0.447, 0.1676, 0.6252], ["O", 0.8418, 0.3594, 0.7929], ["Zr", 0.2251, 0.3249, 0.8874], ["Al", 0.9771, 0.3246, 0.9], ["O", 0.8004, 0.8731, 0.6677], ["O", 0.7379, 0.738, 0.5183], ["Al", 0.2895, 0.8185, 0.7548]]}, "definitions": "The barrier for holes is the channel's valence edge less the insulator's, and that for electrons is the insulator's conduction edge less the channel's. By our own rule, the glass's valence edge passes over one filled level for every 20 anions, which in oxides usually puts it 0.2 to 0.7 eV under the highest, and with nitrogen can put it further. Its conduction edge passes over up to as many empty levels that are spread over fewer than ten atoms.", "run_times": ["r²SCAN and HSE06 on the channel's crystal in our DFT code (8 atoms): 322 s on 16 vCPUs (Intel Xeon).", "melt, quench and vibrations of the glass with PET-MAD, 6 runs (108 atoms): 985 to 3,198 s each on 4 vCPUs (AMD EPYC, Intel Xeon).", "r²SCAN relaxation of the glass in our DFT code, 6 runs (108 atoms): 69 to 282 s each on 16 vCPUs (AMD EPYC, Intel Xeon).", "levels of the glass in our DFT code, once with HSE06 and twice with dielectric-dependent PBE0, 6 runs (108 atoms): 236 to 320 s each on 16 vCPUs (AMD EPYC).", "melt and quench of the insulator on the channel with PET-MAD, 10 runs (254 atoms): 1,048 to 1,678 s each on 16 vCPUs (AMD EPYC).", "r²SCAN relaxation of the stack in our DFT code, 10 runs (254 atoms): 205 to 710 s each on 16 vCPUs (AMD EPYC, Intel Xeon)."]}